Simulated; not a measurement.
{"formula": "NaPuVBr6", "space_group": "P-31c", "property": "relaxed structure and formation energy", "method": {"name": "r²SCAN+U (U = 1 eV on Pu and 1 eV on V)", "program": "dft", "known_error": "On 18 oxides and halides of Np and Pu in our tests, each left out of the fit of its elements' energies, it missed measured formation enthalpies by 0.04 eV per atom on average, but, partly against estimated enthalpies, it put some halides 0.05 to 0.27 too low."}, "notes": ["A learned potential took the relaxation's first steps, and DFT finished it. No distortion of lower symmetry was looked for, except any that an order of spins or orbitals brings, so the crystal may be unstable against one.", "The values with spin–orbit coupling rest on a further run, with no atom moved and the spins started along c. All the others leave it out.", "The hull is built from a list of measured and predicted phases of these elements, in the same method. Most of those were relaxed by a learned potential and then loosely by DFT, which in a few left the potential's cell as it was.", "The energies of the metals with a U, and of O₂, F₂ and Cl₂, each have a shift that is fitted to measured formation enthalpies.", "The density takes Pu's mass number as 244.", "The formation energy is relative to bcc Na, Pu's fitted energy, V's fitted energy and solid Br₂.", "Our list of phases has no other structure of this formula, so none was compared.", "The moments on plutonium are the spins alone, without the orbital moment, which opposes the spin and is usually as large or larger. The real moments on plutonium, and their order, may be quite different, or they may vanish. With five 5f electrons plutonium's real moment is about 1 μB at most, and with six it is zero, so a larger spin here doesn't mean a larger real moment.", "Plutonium has no stable isotope, so this crystal is radioactive.", "Its gap is called direct or indirect in the zone of the magnetic cell, which is twice as large as the crystal's primitive cell and folds its bands.", "The formation energy isn't corrected for spin–orbit coupling.", "In our tests on five chlorides and bromides, the gap in r²SCAN with a U was up to 1.5 eV too narrow.", "r²SCAN+U can choose the wrong magnetic order, or give one to a crystal that really has none."], "caution": "Some of these results are doubtful; see the notes after them.", "structure": {"cell": {"a": 7.063, "c": 13.06}, "sites": [["Na", "2b", 0, 0, 0], ["Pu", "2c", "1/3", "2/3", 0.25], ["V", "2d", "2/3", "1/3", 0.25], ["Br", "12i", 0.0241, 0.3628, 0.6303]], "relaxed_in": "r²SCAN+U (U = 1 eV on Pu and 1 eV on V)", "before_relaxation": {"source": "a calculated one from the Alexandria database", "space_group": "P-31c", "cell": {"a": 7.008, "c": 13.453}, "sites": [["Na", "2b", 0, 0, 0], ["Pu", "2c", "1/3", "2/3", 0.25], ["V", "2d", "2/3", "1/3", 0.25], ["Br", "12i", 0.0298, 0.3676, 0.6327]]}}, "values": {"formation_energy_eV_per_atom": -1.67, "energy_above_hull_meV_per_atom": 17, "band_gap_eV": 1.52, "gap_is_direct": true, "least_direct_gap_eV": 1.52, "density_g_per_cm3": 4.69, "volume_Å3_per_atom": 31.35, "magnetic_order": "antiferromagnetic", "kind_of_order_is_decided_in_this_method": true, "net_moment_μB_per_formula_unit": 0.0, "band_gap_with_spin_orbit_eV": 1.7, "dimensions_of_bonding": 3, "is_polar": false, "nearest_neighbours_Å": {"V–Br": 2.67, "Pu–Br": 2.89, "Na–Br": 3.01}, "neighbours": {"Na": "6 Br at 3.01 Å [NaBr₆ octahedron]", "Pu": "6 Br at 2.89 Å [PuBr₆ octahedron, angles 82 to 93°]", "V": "6 Br at 2.67 Å [VBr₆ octahedron]", "Br": "1 V at 2.67 Å, 1 Pu at 2.89 Å and 1 Na at 3.01 Å"}, "lowest_mixture_of_other_formulas": [{"formula": "PuBr3", "space_group": "C2/m", "share_of_atoms": 0.444, "formation_energy_eV_per_atom": -1.983, "structure_is_from": "the Materials Project"}, {"formula": "VBr2", "space_group": "P-3m1", "share_of_atoms": 0.333, "formation_energy_eV_per_atom": -1.213, "structure_is_from": "the Materials Project"}, {"formula": "NaBr", "space_group": "Fm-3m", "share_of_atoms": 0.222, "formation_energy_eV_per_atom": -1.807, "structure_is_from": "the Materials Project"}], "energy_above_that_mixture_meV_per_atom": 17}, "notes_on_the_results": {"notes": ["Through its 6 Br, Na shares corners with 6 Pu and 6 V. Through its 6 Br, Pu shares edges with 3 V, and corners with 6 Na. Through its 6 Br, V shares edges with 3 Pu, and corners with 6 Na.", "An order of the f orbitals strains the crystal by up to 0.3%, which is averaged out in the structure that is given. Before that averaging, Pu has 6 Br (4 at 2.88 and 2 at 2.90 Å).", "Occupations of the f and d shells' natural orbitals, out of 1 for each spin, with U = 1 eV on Pu and 1 eV on V: Pu, majority 1.00 × 2, 0.99 × 3, 0.08, 0.07 and minority 0.04 × 2, 0.03, 0.01 × 3, 0.00; V, majority 0.99 × 2, 0.98, 0.16 × 2 and minority 0.13, 0.12, 0.03 × 3. These 5f orbitals are found without spin–orbit coupling, which would mix them, so the real states are combinations of them.", "The electrons with a U may settle in several states, and this is the lowest that a search found in this cell. The orbitals with a U have less symmetry than the starting structure, and the atoms were free to follow.", "Its band edges weren't searched for again with spin–orbit coupling, so its gap with that may be too wide."]}, "run_times": {"relaxation_and_ground_state": ["The learned potential PET-OMat, first guess at the structure, which DFT may not use (18 atoms): 13 s on 4 vCPUs (Intel Xeon).", "r²SCAN+U single point, 11 runs (18 atoms, spin-polarised): from 50 s (16 k-points, light settings) to 5.4 min (16 k-points) on 4 vCPUs (Intel Xeon), summing to 25 min.", "r²SCAN+U single point, 17 runs (36 atoms, spin-polarised): from 14 s (8 k-points, light settings) to 5.2 min (48 k-points) on 16 vCPUs, summing to 22 min.", "r²SCAN+U search for the lowest filling of the orbitals, 3 runs (spin-polarised, light settings): from 2.2 min (36 atoms, 2 k-points) to 30 min (18 atoms, 12 k-points) on 4 vCPUs (Intel Xeon), summing to 43 min.", "r²SCAN+U relaxation, 6 runs (18 atoms, spin-polarised): from 55 s (16 k-points, 5 steps) to 7.4 min (96 k-points, 5 steps) on 16 vCPUs, summing to 23 min.", "r²SCAN+U single point with band energies, 3 runs (36 atoms, spin-polarised): from 94 s (6 k-points, bands at 13 k-points) to 8.9 min (48 k-points, bands at 56 k-points) on 16 vCPUs (Intel Xeon), summing to 17 min.", "r²SCAN+U+SOC single point with band energies (36 atoms, 6 k-points, bands at 13 k-points): 13 min on 32 vCPUs (Intel Xeon).", "Together these used 28 vCPU-hours."]}}